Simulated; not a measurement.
{"formula": "YMnSi2", "space_group": "P2_1/m", "property": "altermagnetism and spin splitting", "method": {"name": "r²SCAN", "program": "dft", "known_error": "Its classing of a given order agreed with a second analysis for all 137 antiferromagnets in our tests, so it is as sure as the calculated order and structure."}, "notes": ["The remaining notes are on the crystal's structure and ground state.", "r²SCAN can give a metal moments that are too large, or that the real one lacks, and can choose the wrong order."], "values": {"is_altermagnet": false, "largest_spin_moment_within_a_sphere_μB": 2.67}, "structure": {"cell": {"a": 4.491, "b": 3.792, "c": 8.274, "beta": 98.83}, "sites": [["Y", "2e", 0.0598, 0.25, 0.1947], ["Mn", "2e", 0.3913, 0.25, 0.6136], ["Si", "2e", 0.4653, 0.25, 0.9099], ["Si", "2e", 0.8575, 0.25, 0.5303]], "relaxed_in": "r²SCAN", "starting_structure": "a calculated one from the Alexandria database"}, "ground_state": {"method": "r²SCAN", "program": "dft", "energy_above_hull_meV_per_atom": 7, "magnetic_order": "antiferromagnetic"}, "notes_on_the_results": {"notes": ["In the calculated order, spins are parallel out to 3.79 Å, and opposed in all of the Mn–Mn pairs at 4.18 Å and in all at 4.49 Å. The real crystal's pattern can be another.", "It isn't an altermagnet, since a translation takes one spin's atoms to the other's, which makes the two spins' bands the same at every k-point. None of the orders that were searched is one.", "The remaining notes are on the crystal's structure and ground state.", "The crystal lies 7 meV per atom above another structure of this formula, one built by analogy with a form of SmMnSi₂, in space group Cmcm."]}}